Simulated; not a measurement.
{"formula": "SrAgBiS3", "space_group": "P2_1/m", "property": "dielectric response", "method": {"name": "r²SCAN perturbation theory for the field, and r²SCAN+rVV10 finite displacements for the vibrations, at 0 K", "program": "dft", "known_error": "In our tests of r²SCAN on salts of Pb or Bi, without spin–orbit coupling, the static permittivity was typically 17% from the measured one and up to 68% (12 crystals), and no electronic permittivity under 10 was compared with a measurement."}, "notes": ["The indices and the reflectance, at normal incidence, hold well below the gap and above the vibrations, and the polarisability is by Clausius and Mossotti's relation. A single permittivity is a mean over directions, and the single index and the reflectance follow from the mean electronic permittivity. The principal indices are listed lowest first, and the birefringence is their spread.", "Tensors have x along a and y in the plane of a and b, and a Born tensor is that of the atom at its site's listed position, with a row for each direction of the field. An element's sites are numbered in the structure's order.", "The listed frequencies are harmonic, at Γ and transverse, with each degenerate set given once. Stability away from Γ wasn't calculated.", "The remaining notes are on the crystal's structure and ground state.", "r²SCAN+rVV10 puts Cu's and Ag's filled d levels too high, so such a compound's gap is typically 0.6 to 1.1 eV too narrow, and can close.", "With spin–orbit coupling a gap in r²SCAN+rVV10 is usually too narrow, so it needn't be nearer the real one than the gap without."], "caution": "Some of these results are doubtful; see the notes after them.", "structure": {"cell": {"a": 8.283, "b": 4.062, "c": 8.935, "beta": 103.72}, "sites": [["Ag", "2e", 0.0939, 0.25, 0.0869], ["Sr", "2e", 0.193, 0.25, 0.7397], ["Bi", "2e", 0.6734, 0.25, 0.6624], ["S", "2e", 0.0985, 0.25, 0.3774], ["S", "2e", 0.5682, 0.25, 0.3445], ["S", "2e", 0.7528, 0.25, 0.9973]], "relaxed_in": "r²SCAN+rVV10", "starting_structure": "a calculated one from the Alexandria database"}, "values": {"static_permittivity": 37.5, "electronic_permittivity": 7.45, "ionic_permittivity": 30.0, "refractive_index": 2.73, "principal_refractive_indices": [2.514, 2.783, 2.879], "birefringence": 0.365, "reflectance_below_the_gap": 0.215, "electronic_polarisability_Å3_per_formula_unit": 23.8, "static_permittivity_tensor": [[21.0, 0, 9.1], [0, 62.0, 0], [9.1, 0, 29.5]], "electronic_permittivity_tensor": [[6.67, 0, 0.61], [0, 8.29, 0], [0.61, 0, 7.4]], "born_charges_e": [{"site": "Ag", "mean": 0.74, "tensor": [[0.75, 0, 0.09], [0, 0.93, 0], [0.29, 0, 0.55]]}, {"site": "Sr", "mean": 2.97, "tensor": [[3.1, 0, -0.61], [0, 2.67, 0], [-0.57, 0, 3.13]]}, {"site": "Bi", "mean": 4.78, "tensor": [[3.43, 0, 1.59], [0, 6.15, 0], [1.15, 0, 4.75]]}, {"site": "S1", "mean": -2.91, "tensor": [[-2.85, 0, -0.23], [0, -3.77, 0], [-0.31, 0, -2.12]]}, {"site": "S2", "mean": -3.02, "tensor": [[-2.81, 0, -0.49], [0, -3.68, 0], [-0.17, 0, -2.58]]}, {"site": "S3", "mean": -2.55, "tensor": [[-1.62, 0, -0.35], [0, -2.3, 0], [-0.38, 0, -3.72]]}], "infrared_active_frequencies_cm-1": [41, 49, 58, 77, 83, 124, 125, 133, 170, 177, 201, 210, 217, 253, 255], "permittivity_that_each_adds": [0.62, 0.0, 11.8, 0.04, 2.72, 5.19, 3.11, 4.0, 0.71, 0.58, 0.99, 0.14, 0.04, 0.01, 0.04], "other_optical_frequencies_cm-1": [39, 44, 65, 75, 75, 107, 108, 111, 133, 153, 156, 198, 205, 212, 216, 228, 241, 270], "highest_polar_longitudinal_frequency_cm-1": 274}, "ground_state": {"method": "r²SCAN+rVV10", "program": "dft", "energy_above_hull_meV_per_atom": 41, "magnetic_order": "none"}, "notes_on_the_results": {"notes": ["Of the 30.0 that the ions add to the mean permittivity, 11.8 comes from the vibration at 58 cm⁻¹ (kinetic energy 37% Sr, 32% Bi and 27% S), 5.19 from that at 124 cm⁻¹ (57% S and 39% Sr) and 4.00 from that at 133 cm⁻¹ (55% Sr and 37% S). The lowest vibration that adds 0.1 or more is at 41 cm⁻¹ (59% Ag, 18% Sr, 12% S and 10% Bi), and adds 0.62. The polar vibrations' mean frequency, weighted by what each adds and taken over inverse squares, is 77 cm⁻¹.", "The lowest optical vibration's kinetic energy is 64% Bi and 24% Sr, and the highest one's 99% S.", "With so narrow a gap the electronic permittivity can be far off.", "The structure's symmetry forbids piezoelectricity."]}, "run_times": {"this_property": ["r²SCAN+rVV10 finite-difference Γ-point phonons with their ground state (12 atoms, 48 k-points): 39 s on 16 vCPUs (AMD EPYC).", "r²SCAN DFPT permittivity and Born charges with their ground state (12 atoms, 48 k-points, further k-points of its own for the field's response): 19 s on 16 vCPUs (AMD EPYC).", "Together these used 15 vCPU-minutes."]}}